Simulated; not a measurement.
{"formula": "HfZrP2", "space_group": "P6_3mc", "property": "electric field gradients and quadrupole couplings", "method": {"name": "r²SCAN", "program": "dft", "known_error": "In our tests on 74 crystals, 83 quadrupole couplings of various elements lay typically 10% from the measured ones, and within 25% four times in five, though small ones can be far off."}, "notes": ["The gradients are for atoms at rest. Vzz is the tensor's principal value of largest size. A coupling is the size of eQVzz/h, for the isotope's tabulated quadrupole moment Q (Stone, IAEA, INDC(NDS)-0833, 2021). A site's number counts its element's sites in the structure's order.", "Spin–orbit coupling is left out, which can move the gradients at and beside Hf. In our tests it moved some heavy elements' by next to nothing, and Bi's in Bi₂Se₃ by over half."], "caution": "Some of these results are doubtful; see the notes after them.", "structure": {"cell": {"a": 3.688, "c": 12.46}, "sites": [["Hf", "2b", "1/3", "2/3", 0], ["Zr", "2b", "1/3", "2/3", 0.2677], ["P", "2a", 0, 0, 0.386], ["P", "2b", "1/3", "2/3", 0.6314]], "relaxed_in": "r²SCAN", "starting_structure": "a calculated one from the Open Quantum Materials Database"}, "values": {"sites": {"Hf": {"Vzz_1e21_V_per_m2": -8.19, "asymmetry": 0.0, "Vzz_axis": "along c", "isotope": "177Hf", "quadrupole_coupling_size_MHz": 667, "highest_NQR_line_MHz": 143}, "Zr": {"Vzz_1e21_V_per_m2": -3.2, "asymmetry": 0.0, "isotope": "91Zr", "quadrupole_coupling_size_MHz": 13.6, "highest_NQR_line_MHz": 4.08}, "P1": {"Vzz_1e21_V_per_m2": 1.0, "asymmetry": 0.0}, "P2": {"Vzz_1e21_V_per_m2": -0.19, "asymmetry": 0.0}}}, "ground_state": {"method": "r²SCAN", "program": "dft", "energy_above_hull_meV_per_atom": 0, "magnetic_order": "none"}, "notes_on_the_results": {"notes": ["At Zr, P1 and P2, a coarser mesh of k-points may change the gradient by up to a quarter, or by 0.04 × 10²¹ V/m² where it is small."]}, "run_times": {"this_property": ["r²SCAN single point with electric field gradients (8 atoms, 3,388 k-points): 13 s on 16 vCPUs (AMD EPYC).", "r²SCAN single point with electric field gradients (8 atoms, 1,445 k-points): 26 s on 4 vCPUs (AMD EPYC).", "Together these used 5.2 vCPU-minutes."]}}